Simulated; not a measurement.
{"material": "amorphous SiO₂/largely crystalline HfO₂ with an oxide layer of 75% Lu and 25% Al", "family": "dipole layers between amorphous silica and largely crystalline hafnia", "design": {"dopant": "Al", "codopant": "Lu", "share": 75}, "added_cations_1e14_per_cm2": {"Al": 1.81, "Lu": 5.44}, "method": "Learned potentials made this structure. NEP89 quenched the two films, and PET-MAD relaxed them, and then, with every mass set to 25 u, melted the middle of the stack at 5000 K, held it at 3200 K for 4.5 ps, cooled it to 1400 K in 9 ps and then to 100 K, and relaxed it. r²SCAN at 500 eV (PAW, Γ point, dipole correction) then relaxed it for up to 12 steps, towards 0.12 eV/Å. Atoms tagged 0 stayed where the potentials put them, and those tagged 2 moved as one body. The undoped stacks' and crystalline oxides' values were calculated beforehand in the DFT code, with the same PAW files. A threshold shift is the vacuum step of a blank, which is the same stack with a layer of HfO₂, less this stack's.", "check_against_measurements": "This method missed its check: for six elements, differences between mean shifts were 0.32 V off, where 0.25 was allowed and predicting no change gives 0.44. That supports a large change's direction, and not its size. The other quantities are unchecked. Measured with Al alone, in other stacks: +40 mV for each 10¹⁴/cm² (Suarez-Segovia et al., IEEE Electron Device Letters), and +0.12 V for 0.56 nm of its oxide (Zheng et al., IEEE Transactions on Electron Devices, 2022). No measured shift was compared for Lu.", "limits": "There is no silicon channel, gate metal or fixed charge, and the layer was put at the interface by hand. The potentials have no explicit long-range electrostatics. PET-MAD's energies favour large dipoles more than r²SCAN's do, so it probably exaggerates differences between layers. The slab's free faces can set its gap. The melt's height is fixed by an assumed volume for each oxide, which the added thickness mostly repeats.", "note": "This is one small glass. Its step scatters from glass to glass by 0.6 to 1.2 V, depending on the layer, so only the mean of many is a prediction. A state's shares are as the DFT code divides it among the atoms, and another division would give other shares.", "zero_of_the_shifts": "The blank only adds HfO₂ to HfO₂, which should shift nothing, yet its vacuum step lies 0.26 ± 0.05 V from that of the stack with no layer, for an unknown cause. So the zero of these shifts is unsure by about that much, and those from the blank were mostly more negative than the measured ones. This layer's mean shift is negative from the blank and positive from the stack with no layer, so the calculation doesn't show which way it moves a threshold.", "threshold_shift_of_all_cells_V": {"mean": -0.116, "standard_error": 0.075, "cells": 128, "mean_from_the_stack_with_no_layer": 0.149}, "r2SCAN": {"vacuum_step_hafnia_less_silica_eV": -0.468, "slab_gap_eV": 3.984, "highest_filled_state_shares": {"Si": 0.0, "O": 0.96, "Hf": 0.04, "Al": 0.0, "Lu": 0.0}, "lowest_empty_state_shares": {"Si": 0.08, "O": 0.61, "Hf": 0.18, "Al": 0.0, "Lu": 0.12}, "threshold_shift_V": -1.934, "largest_force_left_eV_per_angstrom": 0.088, "dopants": {"Al": {"effective_coordination_number": 4.4, "oxygen_bond_angstrom": 1.799, "share_of_its_oxygens_on_Si": 0.22, "share_of_its_oxygens_on_Hf": 0.89}, "Lu": {"effective_coordination_number": 4.65, "oxygen_bond_angstrom": 2.175, "share_of_its_oxygens_on_Si": 0.52, "share_of_its_oxygens_on_Hf": 0.57}}, "Si_O_Si_bridges": 42, "oxygens_on_one_Si": 12, "O_O_bonds": 0}, "structure_from_the_learned_potentials": {"cell_angstrom": [10.5, 10.5, 29.0], "elements": "Si O O O O O Si Si Si O O Si O O O O Si O Si O O Si Si O O O Si O O Si O O Si Si O Si O Si O O Si Si Si O O O O O Si O O O O O O O O O Si O O O Si O Si O Si O O O Si O Hf Hf Hf O O O O O O O O O O O O Hf Hf Hf O O Hf Hf Hf O Hf Hf O Hf Hf O O O O O Hf O O O Hf Hf O Hf O O O Hf O Hf O O O O O O O O Hf O O O O O O Hf Hf Hf O Hf O O O O Al Lu Lu O Lu O O Lu O O Lu O O O O Al Lu O O O", "tags": "11100010111010010101100000010100011110001100100101010010101101101001010122221122211221111112112221212121112211112111221221111222221221212221112211111111111111111111", "positions_angstrom": [[7.508, 5.401, 10.937], [8.818, 5.373, 9.919], [6.876, 1.423, 10.093], [1.648, 9.165, 5.637], [3.771, 7.743, 5.26], [7.476, 1.032, 5.9], [3.49, 2.51, 12.251], [8.667, 5.42, 8.314], [4.899, 5.196, 14.978], [2.301, 1.451, 11.787], [10.143, 1.03, 12.54], [5.131, 8.196, 6.047], [7.841, 9.0, 12.277], [7.151, 5.95, 8.194], [3.136, 3.356, 7.203], [3.379, 4.817, 15.368], [9.757, 3.975, 6.291], [1.294, 4.248, 16.408], [4.71, 3.02, 7.175], [4.965, 2.335, 11.508], [1.992, 4.32, 9.341], [0.182, 9.459, 6.254], [2.316, 7.725, 5.956], [6.136, 0.165, 7.923], [9.752, 8.157, 5.916], [8.655, 4.036, 7.48], [6.038, 0.501, 6.363], [0.903, 8.441, 11.03], [9.465, 2.635, 5.486], [1.657, 4.399, 10.911], [4.958, 1.707, 6.237], [1.26, 6.576, 5.537], [10.224, 6.617, 6.101], [2.098, 7.384, 11.1], [3.834, 2.36, 13.808], [5.88, 2.706, 10.135], [5.439, 8.3, 12.813], [5.891, 5.716, 7.205], [1.317, 1.88, 8.504], [0.708, 3.971, 7.008], [6.862, 10.41, 9.395], [9.687, 1.888, 13.969], [0.189, 0.71, 8.663], [9.818, 6.382, 7.673], [4.509, 7.338, 18.159], [0.458, 9.828, 7.829], [9.933, 0.17, 5.538], [6.535, 4.146, 10.451], [9.016, 1.282, 6.254], [0.49, 3.264, 11.206], [6.062, 6.858, 6.031], [0.188, 0.661, 10.279], [9.345, 1.273, 7.875], [4.539, 5.926, 8.096], [3.278, 7.441, 9.925], [2.402, 7.455, 7.566], [6.761, 6.881, 10.904], [9.585, 5.311, 5.363], [0.72, 1.685, 11.503], [1.321, 5.924, 11.206], [4.741, 8.423, 7.617], [2.956, 7.468, 12.486], [6.503, 8.36, 11.55], [5.104, 2.772, 8.719], [4.265, 7.313, 13.4], [5.697, 9.625, 5.54], [1.774, 3.389, 8.073], [8.034, 5.12, 12.379], [5.662, 4.224, 6.605], [5.593, 6.095, 16.171], [3.788, 7.325, 8.373], [5.982, 9.394, 10.377], [4.415, 4.46, 23.301], [7.915, 9.713, 23.319], [6.164, 1.796, 22.204], [7.915, 0.681, 21.926], [2.714, 6.931, 20.052], [5.373, 10.353, 18.952], [6.166, 8.418, 23.688], [4.416, 3.207, 21.716], [7.918, 8.462, 21.733], [6.056, 7.179, 20.164], [8.378, 2.806, 13.687], [6.162, 5.608, 23.733], [6.161, 0.362, 23.74], [6.451, 8.853, 16.284], [8.714, 4.772, 16.146], [1.873, 6.201, 16.059], [4.399, 5.76, 19.496], [7.85, 6.151, 19.596], [6.165, 4.986, 18.991], [4.415, 0.68, 21.919], [10.252, 4.195, 17.655], [2.441, 10.024, 17.391], [4.414, 9.715, 23.316], [0.914, 0.681, 21.919], [0.914, 4.462, 23.306], [7.967, 2.171, 19.042], [4.417, 8.46, 21.732], [6.901, 4.627, 17.078], [7.913, 4.46, 23.304], [0.939, 4.039, 19.127], [2.664, 0.364, 23.737], [6.361, 0.693, 14.986], [6.186, 2.055, 20.061], [2.695, 9.436, 19.308], [2.666, 7.05, 22.213], [9.661, 3.168, 23.679], [9.79, 1.869, 20.076], [0.332, 9.588, 18.289], [4.351, 2.281, 19.123], [0.975, 7.835, 19.113], [9.668, 8.421, 23.689], [4.536, 8.796, 19.651], [8.468, 4.273, 18.845], [3.883, 1.452, 17.341], [7.915, 5.936, 21.921], [9.664, 1.799, 22.208], [7.735, 6.629, 17.754], [9.666, 7.052, 22.214], [2.666, 5.609, 23.734], [0.378, 6.335, 17.691], [7.867, 0.447, 17.883], [9.689, 7.054, 19.994], [3.769, 4.106, 18.711], [2.666, 3.169, 23.671], [0.91, 3.208, 21.722], [9.666, 0.364, 23.74], [2.665, 1.798, 22.202], [7.914, 3.209, 21.719], [2.556, 1.864, 20.028], [9.664, 5.609, 23.734], [0.916, 5.933, 21.92], [0.412, 6.365, 14.853], [0.915, 8.459, 21.732], [9.771, 0.304, 16.959], [0.914, 9.715, 23.315], [6.165, 7.051, 22.212], [6.163, 3.166, 23.673], [5.899, 0.281, 16.944], [6.504, 2.664, 17.529], [8.245, 7.063, 14.517], [4.416, 5.934, 21.915], [2.665, 8.421, 23.686], [4.957, 7.873, 16.443], [2.287, 2.644, 15.512], [9.168, 5.165, 14.049], [4.191, 9.544, 16.614], [6.269, 2.357, 13.832], [0.499, 2.786, 14.245], [5.959, 3.953, 15.137], [9.588, 9.444, 11.146], [9.261, 0.694, 14.941], [4.94, 5.811, 13.465], [7.722, 9.177, 14.604], [2.936, 3.965, 11.804], [9.213, 9.105, 16.099], [2.019, 8.017, 17.101], [9.597, 2.309, 17.475], [0.92, 2.619, 20.024], [9.242, 7.11, 16.363], [3.838, 7.537, 14.964], [8.357, 9.795, 9.502], [1.304, 0.83, 16.368]]}, "structure_after_r2SCAN": {"cell_angstrom": [10.5, 10.5, 29.0], "elements": "Si O O O O O Si Si Si O O Si O O O O Si O Si O O Si Si O O O Si O O Si O O Si Si O Si O Si O O Si Si Si O O O O O Si O O O O O O O O O Si O O O Si O Si O Si O O O Si O Hf Hf Hf O O O O O O O O O O O O Hf Hf Hf O O Hf Hf Hf O Hf Hf O Hf Hf O O O O O Hf O O O Hf Hf O Hf O O O Hf O Hf O O O O O O O O Hf O O O O O O Hf Hf Hf O Hf O O O O Al Lu Lu O Lu O O Lu O O Lu O O O O Al Lu O O O", "tags": "11100010111010010101100000010100011110001100100101010010101101101001010122221122211221111112112221212121112211112111221221111222221221212221112211111111111111111111", "positions_angstrom": [[7.509, 5.326, 10.927], [8.826, 5.341, 9.914], [6.9, 1.392, 10.076], [1.648, 9.165, 5.637], [3.771, 7.743, 5.26], [7.476, 1.032, 5.9], [3.52, 2.404, 12.237], [8.667, 5.42, 8.314], [4.968, 5.022, 14.88], [2.338, 1.355, 11.742], [10.177, 0.856, 12.502], [5.131, 8.196, 6.047], [7.854, 8.938, 12.252], [7.151, 5.95, 8.194], [3.136, 3.356, 7.203], [3.473, 4.605, 15.311], [9.757, 3.975, 6.291], [1.392, 3.976, 16.391], [4.71, 3.02, 7.175], [4.972, 2.258, 11.454], [1.996, 4.28, 9.367], [0.182, 9.459, 6.254], [2.316, 7.725, 5.956], [6.136, 0.165, 7.923], [9.752, 8.157, 5.916], [8.655, 4.036, 7.48], [6.038, 0.501, 6.363], [0.932, 8.377, 11.027], [9.465, 2.635, 5.486], [1.676, 4.322, 10.945], [4.958, 1.707, 6.237], [1.26, 6.576, 5.537], [10.224, 6.617, 6.101], [2.115, 7.309, 11.105], [3.919, 2.184, 13.768], [5.891, 2.665, 10.116], [5.454, 8.199, 12.775], [5.891, 5.716, 7.205], [1.317, 1.88, 8.504], [0.708, 3.971, 7.008], [6.878, 10.38, 9.387], [9.79, 1.662, 13.981], [0.189, 0.71, 8.663], [9.818, 6.382, 7.673], [4.513, 7.096, 18.064], [0.458, 9.828, 7.829], [9.933, 0.17, 5.538], [6.532, 4.108, 10.396], [9.016, 1.282, 6.254], [0.505, 3.184, 11.237], [6.062, 6.858, 6.031], [0.224, 0.609, 10.262], [9.345, 1.273, 7.875], [4.539, 5.926, 8.096], [3.28, 7.403, 9.921], [2.402, 7.455, 7.566], [6.794, 6.818, 10.891], [9.585, 5.311, 5.363], [0.752, 1.599, 11.516], [1.337, 5.85, 11.233], [4.741, 8.423, 7.617], [2.984, 7.381, 12.471], [6.523, 8.295, 11.527], [5.104, 2.772, 8.719], [4.301, 7.183, 13.362], [5.697, 9.625, 5.54], [1.774, 3.389, 8.073], [7.99, 4.946, 12.359], [5.662, 4.224, 6.605], [5.67, 5.917, 16.066], [3.788, 7.325, 8.373], [6.006, 9.343, 10.359], [4.426, 4.104, 23.198], [7.926, 9.357, 23.216], [6.175, 1.44, 22.101], [7.926, 0.325, 21.824], [2.722, 6.611, 19.958], [5.274, 10.171, 18.881], [6.177, 8.062, 23.585], [4.427, 2.851, 21.613], [7.929, 8.106, 21.631], [6.055, 6.908, 20.068], [8.511, 2.624, 13.689], [6.173, 5.252, 23.631], [6.172, 0.006, 23.637], [6.466, 8.673, 16.209], [8.784, 4.576, 16.055], [1.944, 5.934, 16.03], [4.415, 5.488, 19.398], [7.865, 5.945, 19.483], [6.184, 4.77, 18.841], [4.426, 0.324, 21.816], [10.299, 3.958, 17.59], [2.436, 9.731, 17.367], [4.425, 9.358, 23.213], [0.925, 0.325, 21.817], [0.925, 4.106, 23.204], [7.977, 1.977, 18.973], [4.428, 8.104, 21.63], [6.959, 4.414, 16.969], [7.924, 4.104, 23.202], [0.933, 3.753, 19.09], [2.676, 0.008, 23.634], [6.427, 0.524, 14.927], [6.199, 1.794, 19.966], [2.694, 9.11, 19.284], [2.677, 6.694, 22.11], [9.672, 2.812, 23.577], [9.8, 1.55, 19.968], [0.341, 9.318, 18.276], [4.359, 1.982, 19.062], [0.994, 7.569, 19.108], [9.679, 8.065, 23.587], [4.559, 8.536, 19.57], [8.49, 4.069, 18.761], [3.94, 1.31, 17.193], [7.926, 5.58, 21.818], [9.675, 1.443, 22.105], [7.796, 6.435, 17.652], [9.677, 6.695, 22.112], [2.677, 5.253, 23.631], [0.439, 6.069, 17.642], [7.853, 0.226, 17.843], [9.717, 6.765, 19.921], [3.787, 3.821, 18.673], [2.677, 2.813, 23.569], [0.921, 2.852, 21.619], [9.677, 0.008, 23.638], [2.676, 1.441, 22.1], [7.925, 2.852, 21.616], [2.55, 1.532, 19.908], [9.675, 5.253, 23.631], [0.927, 5.577, 21.817], [0.512, 6.104, 14.799], [0.926, 8.103, 21.63], [9.797, 0.075, 16.977], [0.926, 9.359, 23.212], [6.176, 6.695, 22.11], [6.174, 2.81, 23.57], [5.924, 0.098, 16.87], [6.569, 2.456, 17.415], [8.381, 6.916, 14.433], [4.427, 5.577, 21.813], [2.676, 8.065, 23.584], [4.991, 7.677, 16.381], [2.443, 2.37, 15.56], [9.228, 4.986, 13.98], [4.204, 9.337, 16.58], [6.365, 2.165, 13.741], [0.662, 2.464, 14.222], [6.037, 3.783, 15.01], [9.622, 9.396, 11.145], [9.338, 0.444, 14.908], [4.972, 5.678, 13.377], [7.789, 9.017, 14.584], [2.953, 3.87, 11.83], [9.21, 8.896, 16.126], [2.023, 7.78, 17.015], [9.592, 2.095, 17.393], [0.922, 2.301, 19.921], [9.357, 6.901, 16.315], [3.878, 7.36, 14.921], [8.378, 9.781, 9.482], [1.321, 0.594, 16.412]]}, "run_times": ["melt and quench of 2 cells with the learned potential PET-MAD, 64 runs (164 atoms): 2,341 to 5,345 s each on 4 vCPUs (AMD EPYC, Intel Xeon).", "r²SCAN relaxation, 128 runs (164 atoms): 129 to 1,800 s each on 16 vCPUs (AMD EPYC, Intel Xeon).", "HSE06 single point, 4 runs (164 atoms): 453 to 1,175 s each on 16 vCPUs (AMD EPYC, Intel Xeon)."]}